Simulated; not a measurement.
{"formula": "Bi2O2(SeO3)", "space_group": "Aem2", "property": "point defect", "of": {"defect": "interstitial Li"}, "method": {"name": "r²SCAN+rVV10 supercell at one k-point, searched from several starting structures in PBEsol, corrected for its size, and set against HSE06's band edges", "program": "VASP 6.6.1, with our DFT code for the band edges and the permittivity, and pydefect 0.10.1 for the correction", "known_error": "This sort of defect wasn't checked systematically, but donors' levels deeper than 0.1 eV were 0.4 eV from measured ones on average, and anion vacancies' 0.6 eV; formation energies were 0.5 eV off for Schottky and Frenkel pairs, nearly all in halides, and a like calculation of neutral oxygen vacancies was 0.8 eV off."}, "notes": ["Only its likeliest places were calculated, so a lower one may have been missed. Only the nearest neighbours are listed, so longer bonds may be left out. In such a compound of Bi, HSE06's gap may be too wide as well as too narrow, and the levels' depths err with it. The edges' error also passes into the formation energies of charged states, and of those with a shallow or localised carrier.", "The remaining notes are on the crystal's structure and ground state.", "Without spin–orbit coupling, a wide gap in r²SCAN+rVV10 of an oxide of Bi is typically within about 10% of the measured edge of absorption.", "With spin–orbit coupling a gap in r²SCAN+rVV10 is usually too narrow, so it needn't be nearer the real one than the gap without."], "caution": "Some of these results are doubtful; see the notes after them.", "structure": {"cell": {"a": 11.324, "b": 16.244, "c": 5.475}, "sites": [["Bi", "4c", 0.1193, 0.25, 0], ["Bi", "4c", 0.379, 0.25, 0.4682], ["Bi", "8d", 0.1113, 0.0851, 0.4653], ["Se", "8d", 0.3599, 0.0852, 0.9533], ["O", "4a", 0, 0, 0.2499], ["O", "4c", 0.2045, 0.25, 0.3635], ["O", "8d", 0.0109, 0.1625, 0.1958], ["O", "8d", 0.2301, 0.0548, 0.0796], ["O", "8d", 0.3029, 0.1565, 0.7525], ["O", "8d", 0.4221, 0.1452, 0.1732]], "relaxed_in": "r²SCAN+rVV10", "starting_structure": "a measured one from the Crystallography Open Database"}, "values": {"host_band_gap_eV": 4.06, "stable_charges": [1, 0], "further_charges_may_be_stable": true, "transition_levels": [{"charges": "+1/0", "above_valence_band_eV": 3.18, "below_conduction_band_eV": 0.88, "kind": "electron localised at the defect"}], "formation_energy_with_fermi_level_at_valence_band_top_eV": {"+1": -0.96, "0": 2.22}, "formation_energy_with_fermi_level_in_mid_gap_eV": 1.07, "growth_for_these_energies": {"favours_the_defect": "most", "chemical_potentials_from_elements_at_0_K_eV": {"Li": -2.77}, "in_equilibrium_with": ["solid Bi₂O₃ from the Materials Project", "solid Bi₂O₂Se from the Materials Project", "solid Li₂SeO₃ (structure by analogy)"]}, "unpaired_electrons": {"+1": 0, "0": 1}, "capture_of_a_carrier": {"charge_before": 0, "captures": "hole", "zero_phonon_line_eV": 3.18, "relaxation_energy_eV": 1.86, "mean_phonon_energy_meV": 40, "huang_rhys_factor": 46.0, "classical_barrier_to_nonradiative_capture_eV": 0.24, "emission_peak_if_radiative_eV": 1.32, "emission_width_at_300_K_eV": 0.8}}, "ground_state": {"method": "r²SCAN+rVV10", "program": "our DFT code", "energy_above_hull_meV_per_atom": 0, "magnetic_order": "none"}, "notes_on_the_results": {"notes": ["Charges from +1 to −1 were calculated, in a supercell of 96 atoms whose images lie 11.3 Å apart. There, at one mean-value k-point, away from Γ, VASP relaxed six defect structures with PBEsol, and then, with r²SCAN+rVV10, the best at each charge that the defect held. A relaxation stops, often at its first step in the second functional, once it is predicted to gain under 4 meV more in the first or 8 meV in the second, and that gain is counted. One that runs out of steps may have up to 50 meV left. The size correction (after Kumagai and Oba) uses a static permittivity taken as 14 to 117 by axis. In our DFT code's perturbation theory with r²SCAN a polar vibration is too near zero in frequency to fix the permittivity, and that vibration is taken as real and very soft.", "Aligned by the mean electrostatic potential, HSE06's valence-band top lies 0.46 eV below r²SCAN+rVV10's, and its conduction-band bottom 0.30 eV above r²SCAN+rVV10's, whose gap is 3.30 eV with the supercell's settings. These values leave out spin–orbit coupling, which narrows the ground state's gap by 0.34 eV. Unless it is said below, a deep level stays put while those edges move, so its depth changes by that edge's shift.", "At the level (+1/0) the electron is localised in an antibonding orbital around one Se (one with 3 O neighbours). Its energy is taken from the orbital that it fills, in the distorted cell with that orbital empty, since r²SCAN would spread it out, and moves with the conduction-band bottom from r²SCAN to HSE06.", "At a charge of +1, it has 5 O at 2.03 to 2.10 Å. At a charge of −1, it has 3 O at 1.88 to 1.93 Å, and one O atom has moved 0.8 Å towards it. At a charge of 0 the defect has the localised electron. 45% of its orbital is on one Se, with 40% in all on three O nearby. The Se's 3 bonds to O, of 1.70 to 1.74 Å, lengthen by between 0.01 and 0.52 Å. The Se moves 0.42 Å relative to those neighbours.", "From its element at 0 K, whatever else that would form, it costs 2.77 eV less.", "At a charge of 0 the defect can capture a hole from the valence-band top, which frees 3.18 eV. The atoms then move, by 5.1 amu^½ Å in mass-weighted distance, and give 1.86 eV to phonons, so the emission peaks at 1.32 eV. Of that relaxation, 0.29 eV is the correction for the cell's size, mostly for the ions' polarisation beyond it. The motion and its forces are only those within the cell. By the forces that set off that motion, the phonons' mean energy is 40 meV, and so the Huang–Rhys factor is 46. That makes the band 0.65 eV wide at half its height in the cold, and 0.80 eV at 300 K. The two states' parabolas cross 0.24 eV up, which is the classical barrier to capture without light. Any error in HSE06's gap passes into these energies. Stiff modes rule the phonons' mean energy, so the Huang–Rhys factor is a lower bound. The hole is taken from its band's edge, though by this method it first traps itself in this crystal, by 0.43 eV, which would lower the zero-phonon line by as much. In our tests in GaN, this method's emission peaks were 0.15 to 0.9 eV too low.", "A charge more negative than 0 would be unusual for this defect, and isn't counted. Its last electrons may be trapped on the host's atoms beside it. By this method an electron also traps itself in the perfect crystal, by 0.44 eV, so no more than the rest of its depth binds it to the defect. Whether a charge more negative than 0 is stable isn't known, since that turns on an energy that this method can't give.", "These numbers aren't settled, and are only for information. With the Fermi level at the valence-band top, the formation energy came out at 6.12 eV at a charge of −1. Counted from the valence-band top, the runs put the level (0/−1) at 3.90 eV.", "O₂ is taken as no richer than at 1000 K and 1 bar, and all else is at 0 K. With the Fermi level less than 0.96 eV above the valence-band top its energy is below zero, so it would form until it had pushed the Fermi level back.", "The remaining notes are on the crystal's structure and ground state.", "The ground state's band edges weren't searched for again with spin–orbit coupling, so its gap with that may be too wide."]}, "run_times": {"this_property": ["Our DFT code, r²SCAN single point, 2 runs (32 atoms): 33 s (24 k-points) and 1.7 min (96 k-points) on 4 vCPUs (Intel Xeon 6975P-C).", "Our DFT code, r²SCAN single point with band energies, 4 runs (32 atoms): from 38 s (24 k-points, bands at 15 k-points) to 1.9 min (24 k-points, bands at 50 k-points) on 4 vCPUs, summing to 4.9 min.", "Our DFT code, HSE06 single point with band energies (32 atoms, 12 k-points, bands at 3 k-points): 2.4 min on 16 vCPUs (AMD EPYC).", "Our DFT code, r²SCAN DFPT Γ-point phonons, permittivity and Born charges with their ground state (32 atoms, 24 k-points, further k-points of its own for the field's response): 2.2 min on 16 vCPUs (AMD EPYC).", "Our DFT code, r²SCAN DFPT Γ-point phonons with their ground state (32 atoms, 80 k-points): 7.8 min on 16 vCPUs (Intel Xeon).", "pydefect, finite-size charge corrections, 11 runs: 2 to 7 s each on 4 vCPUs (AMD EPYC), summing to 38 s.", "Its runs, timed or not, include those on the perfect crystal, and any on an element, but not those behind its hull of competing phases."]}}